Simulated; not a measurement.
{"formula": "YbPd2Al3", "space_group": "P6/mmm", "property": "magnetic moments under pressure", "method": {"name": "r²SCAN, from cells of slightly less and more volume with the shape and atoms relaxed, at 0 K", "program": "dft", "known_error": "In our tests of r²SCAN on three strongly magnetic metals, the net moment's fall with pressure was within 12% of the measured one in two of them, but three times too small in YFe₂, and in 29 crystals whose d ln m/d ln V was 1 or more, another meta-GGA found no magnetic order in half, and typically differed by a factor of two in the rest."}, "notes": ["The values leave out spin–orbit coupling.", "The remaining notes are on the crystal's structure and ground state.", "r²SCAN binds trivalent Yb too weakly, by about 0.6 eV for each Yb atom beyond its usual error, and divalent YbCl₂ by 0.4, in our tests against measurement. It also puts Yb's filled 4f levels too high, which narrows the gap of a compound of divalent Yb or closes it."], "caution": "The crystal's structure or ground state is in some doubt; see the notes after the results.", "values": {"log_moment_slope_with_log_volume": null, "hydrostatic_bulk_modulus_GPa": 112}, "structure": {"cell": {"a": 9.295, "c": 4.237}, "sites": [["Yb", "1a", 0, 0, 0], ["Yb", "2d", "1/3", "2/3", 0.5], ["Pd", "6l", 0.184, 0.368, 0], ["Al", "3f", 0.5, 0, 0], ["Al", "6k", 0.3042, 0, 0.5]], "relaxed_in": "r²SCAN", "starting_structure": "a measured one from the Crystallography Open Database"}, "ground_state": {"method": "r²SCAN", "program": "dft", "energy_above_hull_meV_per_atom": 0, "magnetic_order": "antiferromagnetic", "kind_of_order_is_decided_in_this_method": false}, "notes_on_the_results": {"notes": ["With 2% less and more volume (steps of 0.02 in ln V), and the shape and atoms relaxed, in the same magnetic order, the pressure changes by +2.35 and −2.14 GPa, which is a bulk modulus of 112 GPa. Each 1% of volume changes a by 0.37% and c by 0.26%.", "The remaining notes are on the crystal's structure and ground state.", "The magnetic order is undecided, since the lowest states are too close to rank with confidence. DFT often gives a metal weak moments that the real one lacks, so this one's may not be real.", "Spin–orbit coupling takes the ground state's largest spin moment from 0.29 to 0.20 μB."]}, "run_times": {"this_property": ["r²SCAN relaxation in a fixed cell, with its SCF unconverged, 9 runs (36 atoms, 147 k-points, spin-polarised): 4.8 to 7.0 min each on 16 vCPUs (AMD EPYC), summing to 52 min.", "r²SCAN relaxation in a fixed cell, 9 runs (36 atoms, 147 k-points, spin-polarised): from 31 min to 97 min (both of those: 3 steps) on 32 vCPUs (AMD EPYC), summing to 8.4 h.", "Together these used 281 vCPU-hours."]}}